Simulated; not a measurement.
{"material": "amorphous SiO₂/largely crystalline HfO₂ with an oxide layer of 75% Rb and 25% Ta", "family": "dipole layers between amorphous silica and largely crystalline hafnia", "design": {"dopant": "Ta", "codopant": "Rb", "share": 75}, "added_cations_1e14_per_cm2": {"Rb": 5.44, "Ta": 1.81}, "method": "Learned potentials made this structure. NEP89 quenched the two films, and PET-MAD relaxed them, and then, with every mass set to 25 u, melted the middle of the stack at 5000 K, held it at 3200 K for 4.5 ps, cooled it to 1400 K in 9 ps and then to 100 K, and relaxed it. r²SCAN at 500 eV (PAW, Γ point, dipole correction) then relaxed it for up to 12 steps, towards 0.12 eV/Å. Atoms tagged 0 stayed where the potentials put them, and those tagged 2 moved as one body. The undoped stacks' and crystalline oxides' values were calculated beforehand in the DFT code, with the same PAW files. A threshold shift is the vacuum step of a blank, which is the same stack with a layer of HfO₂, less this stack's.", "check_against_measurements": "This method missed its check: for six elements, differences between mean shifts were 0.32 V off, where 0.25 was allowed and predicting no change gives 0.44. That supports a large change's direction, and not its size. The other quantities are unchecked. No measured shift was compared for Rb.", "limits": "There is no silicon channel, gate metal or fixed charge, and the layer was put at the interface by hand. The potentials have no explicit long-range electrostatics. PET-MAD's energies favour large dipoles more than r²SCAN's do, so it probably exaggerates differences between layers. The slab's free faces can set its gap. The melt's height is fixed by an assumed volume for each oxide, which the added thickness mostly repeats.", "note": "This is one small glass. Its step scatters from glass to glass by 0.6 to 1.2 V, depending on the layer, so only the mean of many is a prediction. A state's shares are as the DFT code divides it among the atoms, and another division would give other shares.", "zero_of_the_shifts": "The blank only adds HfO₂ to HfO₂, which should shift nothing, yet its vacuum step lies 0.26 ± 0.05 V from that of the stack with no layer, for an unknown cause. So the zero of these shifts is unsure by about that much, and those from the blank were mostly more negative than the measured ones.", "threshold_shift_of_all_cells_V": {"mean": -1.514, "standard_error": 0.102, "cells": 122, "mean_from_the_stack_with_no_layer": -1.242}, "r2SCAN": {"vacuum_step_hafnia_less_silica_eV": -1.143, "slab_gap_eV": 3.23, "highest_filled_state_shares": {"O": 0.94, "Si": 0.05, "Hf": 0.0, "Ta": 0.0, "Rb": 0.01}, "lowest_empty_state_shares": {"O": 0.54, "Si": 0.37, "Hf": 0.01, "Ta": 0.01, "Rb": 0.07}, "threshold_shift_V": -0.272, "largest_force_left_eV_per_angstrom": 0.228, "dopants": {"Rb": {"effective_coordination_number": 6.17, "oxygen_bond_angstrom": 2.936, "share_of_its_oxygens_on_Si": 0.65, "share_of_its_oxygens_on_Hf": 0.46}, "Ta": {"effective_coordination_number": 4.58, "oxygen_bond_angstrom": 1.907, "share_of_its_oxygens_on_Si": 0.2, "share_of_its_oxygens_on_Hf": 0.8}}, "Si_O_Si_bridges": 43, "oxygens_on_one_Si": 9, "O_O_bonds": 0}, "structure_from_the_learned_potentials": {"cell_angstrom": [10.5, 10.5, 29.0], "elements": "O O O O O Si Si O Si Si Si O Si Si O O O Si O Si Si O O Si Si Si O O O O O Si O O O O O O O O Si O O O Si O O O O O O O O Si O O O Si Si O Si Si Si O Si O Si O O O O O Hf O O O Hf O Hf O O O O O O O Hf O O O Hf Hf O O O O Hf O O O O O O Hf Hf O Hf O Hf O O Hf O O Hf Hf O O Hf O Hf O Hf O Hf O Hf O O Hf O Hf O O Hf O O O O O O O Hf Hf Ta O Rb O O Rb Ta Rb O O O Rb O Rb Rb O", "tags": "1010110000001111001011010011000100110011101000010101110010110100101101102112222212121122122122212121111111122221112221122112111222121212212112111111111111111111", "positions_angstrom": [[9.376, 7.377, 10.117], [6.463, 9.793, 5.084], [9.702, 4.998, 14.453], [7.145, 3.904, 5.464], [2.991, 4.338, 12.723], [9.286, 0.8, 8.809], [5.062, 9.721, 5.922], [4.737, 3.018, 6.008], [2.286, 0.317, 6.001], [1.471, 7.931, 7.27], [6.609, 5.971, 8.357], [3.157, 4.156, 7.738], [9.585, 4.579, 12.89], [8.538, 6.061, 10.56], [1.136, 8.134, 8.854], [0.464, 4.524, 12.03], [5.326, 6.929, 7.982], [5.747, 4.28, 6.199], [1.02, 8.745, 13.927], [3.699, 2.698, 7.197], [0.004, 8.54, 9.942], [5.082, 3.122, 10.779], [3.79, 0.089, 5.365], [1.983, 5.167, 11.864], [8.681, 3.822, 6.032], [6.807, 9.943, 8.351], [9.776, 9.967, 9.578], [3.132, 8.947, 12.137], [4.597, 8.189, 5.812], [6.177, 4.528, 7.75], [0.676, 4.201, 8.376], [4.055, 2.228, 10.04], [8.748, 3.639, 7.652], [8.982, 10.395, 5.144], [7.18, 7.959, 12.074], [6.997, 6.092, 9.934], [1.889, 9.407, 6.713], [8.011, 6.479, 7.636], [9.76, 2.17, 9.558], [7.647, 0.759, 8.808], [2.161, 4.161, 9.054], [4.516, 2.015, 8.416], [5.424, 0.155, 15.599], [9.978, 0.842, 7.361], [9.97, 1.032, 5.745], [5.452, 10.163, 7.461], [8.366, 7.775, 5.322], [2.468, 2.75, 9.821], [2.732, 6.909, 7.018], [0.687, 8.862, 11.344], [0.962, 0.732, 5.137], [2.275, 5.293, 10.209], [3.616, 0.886, 11.06], [1.638, 8.297, 12.566], [9.45, 2.54, 5.385], [2.49, 1.681, 6.875], [1.873, 6.71, 12.37], [7.912, 9.303, 5.663], [3.883, 10.352, 12.281], [6.412, 9.175, 9.736], [9.066, 6.73, 6.376], [6.408, 9.038, 11.322], [4.341, 6.862, 6.673], [4.889, 5.607, 5.768], [3.806, 0.155, 15.469], [9.337, 5.275, 5.694], [9.742, 3.678, 8.897], [3.562, 0.389, 13.811], [0.046, 7.358, 6.706], [8.587, 5.693, 12.145], [9.171, 4.724, 9.936], [7.828, 9.237, 7.296], [9.705, 9.53, 22.376], [7.356, 2.749, 16.993], [7.428, 2.792, 19.725], [0.318, 0.78, 22.097], [7.037, 7.779, 23.467], [5.885, 2.53, 23.907], [4.446, 2.528, 22.387], [3.077, 9.521, 23.849], [4.922, 6.073, 20.345], [0.633, 6.03, 23.912], [7.763, 0.62, 18.576], [5.886, 6.033, 23.907], [5.579, 9.602, 20.333], [10.231, 7.796, 18.127], [7.037, 4.28, 23.472], [3.076, 6.024, 23.86], [2.382, 7.245, 18.226], [0.319, 4.278, 22.1], [9.702, 2.53, 22.379], [1.08, 7.904, 19.707], [3.04, 0.778, 21.902], [5.566, 4.278, 22.091], [3.077, 2.52, 23.865], [9.826, 4.413, 18.555], [9.704, 6.03, 22.375], [10.378, 0.697, 18.309], [0.634, 2.527, 23.916], [5.186, 8.018, 18.199], [4.875, 2.554, 20.335], [8.218, 9.868, 16.5], [7.444, 5.856, 19.872], [6.159, 1.04, 19.836], [6.118, 4.297, 20.019], [6.827, 4.388, 14.772], [8.797, 6.21, 18.464], [5.567, 7.776, 22.081], [4.448, 6.026, 22.386], [3.043, 7.766, 21.901], [8.324, 2.533, 23.844], [1.09, 4.117, 19.614], [5.321, 1.23, 18.035], [2.303, 4.239, 18.115], [1.785, 7.775, 23.486], [1.784, 4.275, 23.492], [8.293, 4.28, 21.888], [2.16, 9.572, 19.706], [5.818, 4.761, 16.409], [8.293, 0.784, 21.887], [7.034, 0.78, 23.47], [7.62, 5.769, 17.037], [1.114, 0.71, 19.96], [8.324, 9.53, 23.837], [9.072, 2.459, 18.349], [9.834, 2.712, 16.495], [6.14, 7.686, 19.956], [3.041, 4.267, 21.908], [0.634, 9.527, 23.914], [4.45, 9.526, 22.378], [7.66, 1.431, 14.894], [1.786, 0.776, 23.488], [7.808, 8.13, 18.929], [0.321, 7.78, 22.092], [3.725, 2.684, 17.794], [5.886, 9.53, 23.9], [8.325, 6.034, 23.839], [10.089, 9.439, 20.245], [8.295, 7.778, 21.885], [0.464, 6.017, 20.222], [5.21, 4.188, 18.296], [5.564, 0.78, 22.085], [8.507, 3.321, 15.109], [9.08, 9.538, 18.341], [3.777, 7.69, 17.118], [3.019, 1.2, 16.393], [8.729, 7.644, 14.496], [4.39, 3.421, 16.05], [10.286, 2.503, 20.206], [5.336, 2.565, 13.384], [6.946, 0.842, 16.511], [0.784, 1.594, 11.86], [2.28, 2.141, 19.362], [3.373, 9.131, 15.947], [5.517, 10.066, 12.138], [5.382, 5.562, 12.176], [4.446, 6.282, 16.111], [0.423, 0.35, 15.478], [1.88, 4.768, 15.342], [8.996, 3.075, 13.075]]}, "structure_after_r2SCAN": {"cell_angstrom": [10.5, 10.5, 29.0], "elements": "O O O O O Si Si O Si Si Si O Si Si O O O Si O Si Si O O Si Si Si O O O O O Si O O O O O O O O Si O O O Si O O O O O O O O Si O O O Si Si O Si Si Si O Si O Si O O O O O Hf O O O Hf O Hf O O O O O O O Hf O O O Hf Hf O O O O Hf O O O O O O Hf Hf O Hf O Hf O O Hf O O Hf Hf O O Hf O Hf O Hf O Hf O Hf O O Hf O Hf O O Hf O O O O O O O Hf Hf Ta O Rb O O Rb Ta Rb O O O Rb O Rb Rb O", "tags": "1010110000001111001011010011000100110011101000010101110010110100101101102112222212121122122122212121111111122221112221122112111222121212212112111111111111111111", "positions_angstrom": [[9.348, 7.408, 10.0], [6.463, 9.793, 5.084], [10.063, 5.363, 14.309], [7.145, 3.904, 5.464], [2.787, 4.329, 12.516], [9.34, 0.784, 8.841], [5.062, 9.721, 5.922], [4.737, 3.018, 6.008], [2.286, 0.317, 6.001], [1.471, 7.931, 7.27], [6.609, 5.971, 8.357], [3.157, 4.156, 7.738], [9.819, 4.985, 12.759], [8.528, 6.107, 10.51], [1.165, 8.148, 8.857], [0.516, 5.419, 11.763], [5.326, 6.929, 7.982], [5.747, 4.28, 6.199], [1.311, 8.571, 13.978], [3.699, 2.698, 7.197], [0.039, 8.511, 9.963], [5.206, 3.447, 10.594], [3.79, 0.089, 5.365], [2.149, 5.479, 11.678], [8.681, 3.822, 6.032], [6.807, 9.943, 8.351], [9.886, 9.99, 9.642], [3.018, 9.486, 12.093], [4.597, 8.189, 5.812], [6.177, 4.528, 7.75], [0.676, 4.201, 8.376], [4.166, 2.462, 9.994], [8.748, 3.639, 7.652], [8.982, 10.395, 5.144], [7.292, 8.024, 12.059], [6.979, 6.12, 9.929], [1.889, 9.407, 6.713], [8.011, 6.479, 7.636], [9.786, 2.181, 9.57], [7.693, 0.72, 8.858], [2.176, 4.254, 9.018], [4.516, 2.015, 8.416], [6.081, 0.578, 15.25], [9.978, 0.842, 7.361], [9.97, 1.032, 5.745], [5.452, 10.163, 7.461], [8.366, 7.775, 5.322], [2.545, 2.897, 9.835], [2.732, 6.909, 7.018], [0.68, 8.618, 11.418], [0.962, 0.732, 5.137], [2.404, 5.485, 10.025], [3.914, 1.166, 11.015], [1.871, 8.377, 12.532], [9.45, 2.54, 5.385], [2.49, 1.681, 6.875], [2.622, 6.967, 12.174], [7.912, 9.303, 5.663], [4.069, 10.665, 12.249], [6.406, 9.142, 9.705], [9.066, 6.73, 6.376], [6.477, 9.036, 11.285], [4.341, 6.862, 6.673], [4.889, 5.607, 5.768], [4.458, 0.583, 15.322], [9.337, 5.275, 5.694], [9.736, 3.686, 8.899], [3.973, 0.83, 13.739], [0.046, 7.358, 6.706], [8.542, 5.814, 12.107], [9.125, 4.715, 9.936], [7.828, 9.237, 7.296], [10.53, 9.788, 22.048], [8.147, 2.886, 16.783], [8.198, 3.01, 19.446], [1.143, 1.038, 21.768], [7.862, 8.038, 23.139], [6.71, 2.788, 23.578], [5.271, 2.786, 22.058], [3.902, 9.779, 23.52], [5.702, 6.311, 20.017], [1.458, 6.288, 23.584], [8.511, 0.81, 18.311], [6.711, 6.291, 23.578], [6.316, 9.842, 19.998], [10.958, 8.025, 17.791], [7.862, 4.538, 23.144], [3.901, 6.283, 23.532], [3.078, 7.496, 17.888], [1.144, 4.536, 21.771], [10.527, 2.788, 22.05], [1.804, 8.154, 19.372], [3.865, 1.036, 21.573], [6.39, 4.536, 21.762], [3.902, 2.778, 23.537], [10.574, 4.651, 18.26], [10.529, 6.288, 22.047], [11.117, 0.929, 17.984], [1.458, 2.785, 23.588], [5.896, 8.212, 17.855], [5.618, 2.828, 19.975], [8.883, 10.042, 16.223], [8.227, 6.108, 19.557], [6.914, 1.284, 19.517], [6.939, 4.546, 19.7], [7.305, 4.434, 14.543], [9.522, 6.432, 18.1], [6.392, 8.034, 21.752], [5.273, 6.284, 22.057], [3.868, 8.024, 21.572], [9.149, 2.792, 23.516], [1.792, 4.397, 19.391], [6.09, 1.471, 17.727], [3.085, 4.602, 17.989], [2.61, 8.033, 23.157], [2.609, 4.533, 23.164], [9.118, 4.538, 21.559], [2.898, 9.818, 19.354], [6.34, 5.122, 16.069], [9.118, 1.042, 21.559], [7.859, 1.039, 23.141], [8.31, 5.913, 16.71], [1.861, 0.954, 19.631], [9.149, 9.789, 23.508], [9.857, 2.673, 18.058], [10.615, 3.001, 16.215], [6.873, 7.929, 19.602], [3.866, 4.526, 21.58], [1.459, 9.786, 23.585], [5.275, 9.784, 22.05], [8.475, 1.625, 14.676], [2.611, 1.034, 23.159], [8.538, 8.344, 18.567], [1.146, 8.039, 21.763], [4.459, 3.035, 17.646], [6.71, 9.788, 23.571], [9.15, 6.292, 23.511], [10.843, 9.682, 19.914], [9.12, 8.036, 21.556], [1.104, 6.301, 19.935], [6.046, 4.465, 17.968], [6.388, 1.038, 21.756], [9.119, 3.594, 14.991], [9.815, 9.749, 18.024], [4.443, 8.014, 16.788], [3.7, 1.543, 16.345], [9.067, 7.977, 14.234], [4.879, 3.828, 15.853], [11.023, 2.737, 19.913], [6.829, 2.314, 12.574], [7.659, 1.044, 16.266], [1.158, 2.015, 11.955], [2.984, 2.438, 19.116], [4.039, 9.538, 15.736], [5.613, 10.087, 12.085], [5.405, 5.522, 12.346], [5.043, 6.679, 15.646], [1.159, 0.531, 15.211], [2.311, 5.08, 15.249], [9.51, 3.393, 12.908]]}, "run_times": ["melt and quench of 2 cells with the learned potential PET-MAD, 64 runs (160 atoms): 2,483 to 6,581 s each on 4 vCPUs (AMD EPYC, Intel Xeon).", "r²SCAN relaxation, 122 runs (160 atoms): 119 to 1,539 s each on 16 vCPUs (AMD EPYC, Intel Xeon).", "HSE06 single point, 3 runs (160 atoms): 380 to 467 s each on 16 vCPUs (AMD EPYC)."]}